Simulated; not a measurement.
{"fragment": "NbCp", "formula": "NbC5H5", "abbreviations": {"Cp": "cyclopentadienyl, C5H5"}, "face": "NbSi₂(10-12)", "about": "Part of a network of reactions for the thermal atomic layer deposition of NbSi2 on itself. The slab was cut from the crystal at rev-vdW-DF2's lattice (a = 4.810, c = 6.607 Å), and is 7.6 Å thick, with its lowest 52% of atoms held and Si outermost. In rev-vdW-DF2 it had the lowest surface energy, by only 1 to 3%, of 24 endings of 6 low-index faces that aren't polar, each in its smallest cell, at chemical potentials midway between those of the film's equilibria with its two neighbouring solids. In rev-vdW-DF2's tests of this slab with Cl, CO and an adatom, a finer k-mesh than the energies' moved an energy of adsorption by up to 0.006 eV (0.5%), a wider cell (where the site was the same) by 0.01 eV (1.0%), and more held layers by 0.03 eV (2.5%), where the percentages are of those energies' mean size.", "method": "Plane-wave PAW DFT. rev-vdW-DF2 made the structures and vibrations, from starts that learned potentials proposed, and r²SCAN+rVV10, optB88-vdW and RPBE are single points on those structures. optB88-vdW is close kin to rev-vdW-DF2, so their agreement shows little, and RPBE has no dispersion, so it binds large fragments too weakly. A star marks what is adsorbed. Each fragment is alone in its cell on a clean face, where a film that grows is crowded and rough. Energies are electronic, with no zero-point energy unless they say so. The slab is Nb27Si60, with its lowest 45 atoms held, in a cell of 1.53 nm² by 25 Å, with a dipole correction. Its k-mesh is 2×2 shifted for structures and 3×3 shifted for energies, which are extrapolated from a Gaussian smearing of 0.2 eV. Each energy had a search for lower electronic states. rev-vdW-DF2's also tested for a magnet, and the other methods have spin only where it found one. Free molecules and solids were relaxed in rev-vdW-DF2 too, in cells and meshes of their own, and each method has one cutoff for them and the slab. Atoms count as bonded within 1.22 times the sum of their covalent radii plus 0.1 Å, and hollows of different stacking aren't told apart. Wavenumbers are with the slab held still, so by the reduced mass the stretch of a bond to one of its atoms is too low, by up to about half where that atom is much the lighter.", "search": "The learned potential PET-MAD relaxed 112 starts, which were made by docking it at random sites. It then tried 96 changes to the lowest. Another learned potential relaxed 144 more starts. DFT relaxed 4 of the proposed structures.", "known_errors": ["Against 9 binding energies of H, O and small molecules on Ru, Rh and Ir, derived from measurements, the mean absolute error was 0.33 eV (29% of the mean size) in rev-vdW-DF2, 0.49 (43%) in r²SCAN+rVV10, 0.33 (29%) in optB88-vdW and 0.29 (25%) in RPBE. In rev-vdW-DF2, all of them were too strong. RPBE's error is mostly that of NH₃ and two alkanes, which it binds too weakly or not at all. In rev-vdW-DF2, 7 differences between them of over 0.2 eV (0.61 on average) were 25% off, and 100% had the right sign. So rev-vdW-DF2 missed our pass mark (0.2 eV and 25%, with differences under 50% off and 85% right in sign). Trends between faces are barely tested. No measured case had a halogen, a precursor or a large ligand, or was on Mo or a compound.", "In all 26 whole reactions that were checked against tabulated enthalpies (of metal halides, carbonyls and RuO₄), all four methods put the way from the gaseous precursor to the film too far uphill, by a mean 1.6 to 1.9 eV a molecule (47% to 57% of the mean size). Their spread doesn't show this error, and how it's shared among the steps is unknown.", "A random 75 early fragments were searched again, about three times as hard and from another seed. In rev-vdW-DF2 that found a state over 0.1 eV lower (3% of a mean formation energy) in 6 of them, by at most 0.8 eV. The larger ones among them had had about 50 to 65 starts on PET-MAD, where later ones have 112."], "first_starts_that_became_something_else_on_PET-MAD": {"NbH(cyclo[CCHCHCHCH])*": 3, "NbH(CHCHCHCHC)*": 1}, "formation_energy_eV": {"reaction": "Nb(solid) + 5 CH4(g) → Nb(Cp)* + 7.5 H2(g)", "rev-vdW-DF2": 3.27, "r²SCAN+rVV10": 3.71, "optB88-vdW": 3.32, "RPBE": 4.38, "range": "1.11 eV, 30% of their mean size (0.44 eV without RPBE)", "signs": "agree"}, "in_rev-vdW-DF2": {"bonded": "Nb to 2 Nb and 5 Si", "bonds_to_the_slab_Å": {"Nb1–Si(s)": [2.57, 2.61, 2.64, 2.75, 2.78], "Nb1–Nb(s)": [3.19, 3.33]}, "own_bonds_Å": {"Nb1–C2": 2.44, "Nb1–C4": 2.43, "C2–C4": 1.42, "Nb1–C6": 2.4, "C4–C6": 1.43, "Nb1–C8": 2.4, "C6–C8": 1.43, "Nb1–C10": 2.41, "C2–C10": 1.43, "C8–C10": 1.43}, "bader_charge_e": 0.7, "bader_charges_e": {"Nb1": 1.08, "C2": -0.13, "C4": -0.13, "C6": -0.15, "C8": -0.15, "C10": -0.15}, "work_function_eV": {"clean": 4.98, "with_it": 4.38}, "d_band_centre_of_the_bonded_atoms_when_clean_eV": 0.64, "largest_move_of_a_slab_atom_Å": 0.41, "wavenumbers_cm-1": "38 54 64 125 151 188 318 328 342 592 592 785 791 798 820 823 872 884 992 1000 1046 1052 1104 1245 1341 1350 1409 1415 3129 3136 3143 3151 3158", "structure_Å": "Nb1 0.00 0.00 0.99; C2 -0.88 -0.83 3.11; H3 -1.81 -1.39 3.14; C4 -0.75 0.58 3.24; H5 -1.56 1.28 3.38; C6 0.63 0.91 3.13; H7 1.06 1.91 3.19; C8 1.36 -0.31 2.94; H9 2.45 -0.40 2.88; C10 0.43 -1.38 2.93; H11 0.67 -2.44 2.83; Si(s) -0.26 0.07 -1.60; Nb(s) 0.50 2.63 -0.73; Nb(s) -2.71 -0.89 -0.72; Si(s) 1.63 -1.51 -0.64; Si(s) 2.27 0.85 -0.05; Si(s) -0.79 -2.46 -0.03; Si(s) -1.89 1.48 0.08"}, "run_times": ["a search for a fragment's poses with the learned potential PET-MAD (98 atoms): 866 s on 16 vCPUs (Intel Xeon).", "relaxations with a learned potential, and not DFT (98 atoms): 23 s on one shared H100.", "rev-vdW-DF2 relaxation of a slab, 5 runs (87 to 98 atoms): 33 to 1,296 s each on 16 vCPUs (AMD EPYC, Intel Xeon).", "rev-vdW-DF2 single point on a slab, with a search for lower electronic states, 3 runs (87 to 98 atoms): 16 to 277 s each on 16 vCPUs (AMD EPYC).", "r²SCAN+rVV10 single point on a slab, with a search for lower electronic states, 2 runs (87 to 98 atoms): 89 to 129 s each on 16 vCPUs (AMD EPYC).", "optB88-vdW single point on a slab, with a search for lower electronic states, 2 runs (87 to 98 atoms): 48 to 77 s each on 16 vCPUs (AMD EPYC, Intel Xeon).", "RPBE single point on a slab, with a search for lower electronic states, 2 runs (87 to 98 atoms): 24 to 162 s each on 16 vCPUs (AMD EPYC, Intel Xeon).", "rev-vdW-DF2 force constants of an adsorbate by finite differences in the DFT code, 2 runs (98 atoms): 640 to 1,845 s each on 16 vCPUs (Intel Xeon)."]}